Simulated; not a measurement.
{"formula": "CaSiN2", "space_group": "Pbca", "property": "relaxed structure and ground state", "method": {"name": "r²SCAN", "program": "VASP 6.6.1", "in_general": "The crystal is relaxed with density functional theory in VASP, a plane-wave PAW code, using r²SCAN, a meta-GGA functional, with spin. DFT starts from a learned potential's guess (PET-MAD or PET-OMat) where that lies near the starting structure, and from the starting structure too where the guess goes far. A few collinear magnetic orders are tried wherever a moment survives, and the relaxation keeps the starting symmetry unless such an order lowers it. All this is at 0 K, for perfectly ordered crystals, without zero-point energy, spin–orbit coupling, a Hubbard U or long-range dispersion forces. VASP gives the energies, forces and stresses, and our own optimiser moves the atoms and the cell, with the stress corrected for the finite cutoff."}, "values": {"volume_Å3_per_atom": 12.04, "density_g_per_cm3": 3.32, "formation_energy_eV_per_atom": -1.434, "cohesive_energy_eV_per_atom": 5.51, "band_gap_eV": 4.02, "least_direct_gap_eV": 4.02, "magnetic_order": "none"}, "structure": {"cell": {"a": 5.116, "b": 10.188, "c": 14.787}, "sites": [["Ca", "8c", 0.1517, 0.2256, 0.1875], ["Ca", "8c", 0.2408, 0.509, 0.5651], ["Si", "8c", 0.1832, 0.23, 0.4373], ["Si", "8c", 0.227, 0.5165, 0.812], ["N", "8c", 0.0954, 0.523, 0.2155], ["N", "8c", 0.1492, 0.7231, 0.0354], ["N", "8c", 0.1956, 0.573, 0.4091], ["N", "8c", 0.2229, 0.1801, 0.8381]], "relaxed_in": "r²SCAN", "starting_structure": "a measured one from the Crystallography Open Database", "before_relaxation": {"space_group": "Pbca", "cell": {"a": 5.123, "b": 10.207, "c": 14.823}, "sites": [["Ca", "8c", 0.1538, 0.2259, 0.1876], ["Ca", "8c", 0.2414, 0.5097, 0.565], ["Si", "8c", 0.1828, 0.23, 0.4372], ["Si", "8c", 0.2265, 0.5166, 0.8121], ["N", "8c", 0.0949, 0.5226, 0.2155], ["N", "8c", 0.1495, 0.7239, 0.0354], ["N", "8c", 0.1972, 0.5732, 0.409], ["N", "8c", 0.2238, 0.1798, 0.8382]]}}, "measured": ["Measured at 150 K: a = 5.123 Å, b = 10.207 Å and c = 14.823 Å (Gál et al., Inorganic Chemistry, 2004; COD 4311197). The relaxed volume is 0.6% smaller. In the measured cell, the relaxed fractional coordinates put every atom within 0.02 Å of its measured place."], "notes_on_the_results": {"notes": ["Relaxed CaSiN₂: space group Pbca, 64 atoms in the primitive cell, 12.04 Å³ per atom, 3.32 g/cm³", "Neighbours: Ca1 has 8 N at 2.42 to 3.10 Å, 2 Si at 3.03 and 3.10 Å and 1 Ca at 3.03 Å [2 more N at 3.68 to 3.71 Å]. Ca2 has 6 N (4 at 2.40 to 2.47 and 2 at 2.80 to 3.03 Å), 1 Si at 2.97 Å and 1 Ca at 3.03 Å [2 more N at 3.27 to 3.37 Å]. Si1 and Si2 have 4 N at 1.73 to 1.76 Å [SiN₄ tetrahedron, angles 104 to 120°]. N1 and N3 have 2 Si at 1.74 to 1.76 Å (126 to 129° apart) and 4 Ca (2 at 2.40 to 2.47 and 2 at 2.76 to 3.07 Å). N2 and N4 have 2 Si at 1.73 to 1.75 Å (131 to 135° apart) and 3 Ca (2 at 2.42 to 2.47 and 1 at 2.80 to 3.10 Å). The shortest Si–Si distance is 3.13 Å.", "Formation energy: −1.434 eV per atom, from fcc Ca (space group Fm-3m), Si (space group Fd-3m) and N₂ molecules.", "Magnetism: no moments survive from a start with parallel spins.", "Band gap (r²SCAN): 4.02 eV, direct, at Γ. The conduction bands are as low at a point near k = (0, 0.17, 0), to within 0.01 eV. Here k is in the reciprocal axes of the conventional cell."]}, "run_times": {"this_calculation": ["The learned potential PET-MAD, first guess at the structure, which DFT may not use (64 atoms): 13 s on 4 vCPUs (Intel Xeon).", "VASP, r²SCAN single point (64 atoms, 6 k-points, spin-polarised, light settings): 24 min on 4 vCPUs (Intel Xeon).", "VASP, r²SCAN single point (64 atoms, 30 k-points): 15 min on 16 vCPUs (Intel Xeon).", "The learned potential PET-OMat, finite-difference Hessian to precondition DFT's relaxation (64 atoms): 15 s on 4 vCPUs (AMD EPYC).", "VASP, r²SCAN relaxation (64 atoms, 6 k-points, 2 steps): 9.3 min on 16 vCPUs (AMD EPYC).", "VASP, r²SCAN single point with band energies (64 atoms, 16 k-points, bands at 41 k-points): 56 min on 16 vCPUs (AMD EPYC).", "Together these used 23 vCPU-hours."]}}